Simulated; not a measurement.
{"formula": "Ce3ONSe2", "space_group": "C2/m", "property": "Bader charges", "method": {"name": "r²SCAN, with Bader's analysis of the density", "program": "our DFT code", "known_error": "In our tests on over 100 crystals, our DFT code's and VASP's mean charges of an element differed by 0.01 e in the median, and by about 0.3 e at most, in perchlorates, where our DFT code's match a calculation with all the electrons."}, "notes": ["Sites are numbered by element in the order of the structure's list, and are given only where an element's atoms differ by 0.05 e or more.", "A Bader charge is not an oxidation state: in a salt it's usually smaller, and in an alloy it also counts how the atoms share the space.", "Our own script averages the atoms' charges, and gives any maximum of the density on a bond between two like atoms of a non-metal or metalloid to those atoms.", "The remaining notes are on the crystal's structure and ground state.", "r²SCAN leaves the 4f electron of trivalent Ce at the Fermi level, which can make an insulator a metal. A partly filled 4f shell has several states in r²SCAN, and a calculation can end in one that is up to 0.1 eV per atom above the lowest.", "Beside the open 4f shell of trivalent Ce, Eu or Yb, the gap in r²SCAN usually opens at the 4f levels, and was 4 to 8 times too narrow in our tests on five oxides.", "r²SCAN can choose the wrong magnetic order, or give one to a crystal that really has none."], "caution": "The crystal's structure or ground state is in some doubt; see the notes after the results.", "values": {"mean_charges_e": {"Ce": 1.88, "O": -1.35, "N": -1.65, "Se": -1.31}, "charges_of_unlike_sites_e": {"Ce1": 1.93, "Ce2": 1.74, "Ce3": 1.95, "Se1": -1.28, "Se2": -1.35}, "mean_basin_volumes_Å3": {"Ce": 20.4, "O": 14.6, "N": 16.0, "Se": 33.8}}, "structure": {"cell": {"a": 15.909, "b": 4.089, "c": 9.806, "beta": 91.86}, "sites": [["Ce", "4i", 0.0222, 0, 0.2779], ["Ce", "4i", 0.2116, 0, 0.6729], ["Ce", "4i", 0.3869, 0, 0.0437], ["O", "4i", 0.4764, 0, 0.8506], ["N", "4i", 0.1098, 0, 0.8215], ["Se", "4i", 0.2015, 0, 0.1581], ["Se", "4i", 0.384, 0, 0.4981]], "relaxed_in": "r²SCAN", "starting_structure": "a guess, made by putting other elements into another crystal's structure, and relaxing or resizing it with learned potentials"}, "ground_state": {"method": "r²SCAN", "program": "our DFT code", "energy_above_hull_meV_per_atom": 2, "magnetic_order": "ferromagnetic", "kind_of_order_is_decided_in_this_method": false}, "notes_on_the_results": {"notes": ["The remaining notes are on the crystal's structure and ground state.", "One structure of this formula that might lie lower, Ce₃ONSe₂ (from the Materials Project, space group Cm, with 21 atoms in its primitive cell), went uncalculated, so the energy above the hull may be too low.", "The magnetic order is undecided, since an order that lay near or below parallel spins in rougher runs has no final run on this structure.", "A distortion to a lower symmetry shifts atoms by up to 0.01 Å, which is averaged out in the structure that is given."]}, "run_times": {"this_property": ["Our DFT code, r²SCAN single point with Bader charges, with its SCF unconverged (28 atoms, 64 k-points, spin-polarised): 18 min on 16 vCPUs (Intel Xeon).", "Our DFT code, r²SCAN single point with Bader charges (28 atoms, 64 k-points, spin-polarised): 68 min on 32 vCPUs (Intel Xeon).", "Together these used 41 vCPU-hours."]}}